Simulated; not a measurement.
{"material": "bilayer Ni₂SbSe₂", "family": "van der Waals bilayers", "design": {"layer": "Ni2SbSe2"}, "joint": "bilayer Ni₂SbSe₂", "method": "Two layers in vacuum, at 0 K, with their atoms and lattice relaxed in r²SCAN+rVV10 (PAW, 500 eV, and 700 eV for the lattice). They are also pressed up to 1.2 Å closer and relaxed again, and the lower minimum is kept. Stiffnesses are those between the layers' centres of mass, with each plane of atoms free to move as a whole, and that for shear is the mean of two directions. The parted layers keep the joint's lattice. Where a crystal has two unlike gaps that alternate, only one is calculated. Band gaps are found on a k-mesh, where any spin–orbit shift is r²SCAN's, and any shift to HSE06 is interpolated from a mesh that may be coarser. Energies and forces have no spin–orbit coupling or dipole correction. No other stacking, magnetic order or charge-density wave is sought.", "check_against_measurements": {"summary": "Against the shear modes of few-layer graphene, hBN and 18 stacks of chalcogenides, measured by Raman scattering or pump and probe, the mean shear stiffness was 38% off in a change between two of them, and it met the check's bar only without Bi₂Te₃ (Zhao et al., 2014), which had been set aside beforehand. It was too low in every case, and by 26 to 62% in the tellurides, among them MnBi₂Te₄ (Bartram et al., 2022), the only magnet or ternary, and one crystal's softer direction was threefold off (Froehlicher et al., 2017). Against breathing modes the normal stiffness was too low in 17 of 20 crystals, and most of its error is from Bi₂Te₃ and MnBi₂Te₄, whose measurements others contradict. The gap was 0.15 Å wider on average than 26 bulk crystals' (Crystallography Open Database), or 0.08 Å without the four whose outermost atoms are pnictogens. The work of separation missed its bar, and at 0.19 J/m² off in a change did no better than predicting none.", "properties": {"shear stiffness": {"bar": "met", "least_change_taken_as_resolved": "40%"}, "normal stiffness": {"bar": "missed, with an error in a change of 76% on all 20 crystals, against a bar of 28%, and 104% for predicting no change", "least_change_taken_as_resolved": "80%"}, "gap between the layers": {"bar": "missed, with an error in a change of 0.33 Å, against a bar of 0.15, and 0.64 for predicting no change", "least_change_taken_as_resolved": "0.35 Å"}}, "failed": {"work of separation": "an error in a change of 0.19 J/m², against a bar of 0.10 and 0.19 for predicting no change"}}, "start": "The layers began as they lie in a library's structure of the crystal, which a learned potential had relaxed. The library doesn't list that structure as measured. Their gap began at 2.78 Å. Once relaxed, they were pressed 1.2 Å closer and relaxed again, which led to the same energy, within 0.002 J/m².", "spins": "The spins began parallel. The cell's moment is 0.00 μB.", "k_mesh": [17, 17], "values": {"normal_stiffness_GPa_per_nm": 83.1, "breathing_mode_per_cm": 29.1, "breathing_mode_share_of_rigid_motion": 0.99, "shear_stiffness_GPa_per_nm": 28.4, "shear_modes_per_cm": [17.1, 17.1], "gap_between_outermost_nuclei_angstrom": 2.658, "nearest_atoms": "Se–Se", "nearest_distance_angstrom": 3.42, "work_of_separation_J_per_m2": 0.5, "rigid_pull_angstrom_and_J_per_m2": [[-0.363, 0.0872], [-0.183, 0.0186], [-0.003, 0.0], [0.177, 0.0124], [0.357, 0.0427], [0.537, 0.0817], [0.717, 0.1236], [0.897, 0.1649], [1.077, 0.2037]], "one_layer_as_it_lies_in_the_joint": {"method": "r²SCAN+rVV10 without spin–orbit coupling", "band_gap_eV": 0}, "bilayer": {"method": "r²SCAN+rVV10 without spin–orbit coupling", "band_gap_eV": 0}}, "structure_before_relaxing": {"lattice_angstrom": [[3.7803, 0.0, 0.0], [-1.8901, 3.2738, 0.0], [0.0, 0.0, 27.0]], "symbols": ["Ni", "Se", "Sb", "Ni", "Se", "Ni", "Se", "Sb", "Ni", "Se"], "positions_angstrom": [[0.0, 0.0, 8.314], [1.89, 1.091, 7.26], [0.0, 2.183, 9.686], [0.0, 0.0, 11.059], [1.89, 1.091, 12.112], [0.0, 0.0, 15.941], [0.0, 2.183, 14.888], [1.89, 1.091, 17.314], [0.0, 0.0, 18.686], [0.0, 2.183, 19.74]], "layer": [0, 0, 0, 0, 0, 1, 1, 1, 1, 1]}, "structure": {"lattice_angstrom": [[3.7229, 0.0, 0.0], [-1.8614, 3.2241, 0.0], [0.0, 0.0, 27.0]], "symbols": ["Ni", "Se", "Sb", "Ni", "Se", "Ni", "Se", "Sb", "Ni", "Se"], "positions_angstrom": [[0.0, 0.0, 8.382], [1.861, 1.075, 7.317], [0.0, 2.149, 9.736], [0.0, 0.0, 11.107], [1.861, 1.075, 12.173], [0.0, 0.0, 15.896], [0.0, 2.149, 14.83], [1.861, 1.075, 17.267], [0.0, 0.0, 18.621], [0.0, 2.149, 19.686]], "layer": [0, 0, 0, 0, 0, 1, 1, 1, 1, 1]}, "run_times": ["r²SCAN+rVV10 relaxation of the lattice in the DFT code, 2 runs (10 atoms): 186 to 256 s each on 16 vCPUs (AMD EPYC, Intel Xeon).", "r²SCAN+rVV10 relaxation, 3 runs (5 to 10 atoms): 26 to 113 s each on 16 vCPUs (AMD EPYC, Intel Xeon).", "r²SCAN+rVV10 single points, 35 runs (10 atoms): 27 to 419 s each on 16 vCPUs (AMD EPYC, Intel Xeon).", "r²SCAN+rVV10 band edges, 2 runs (5 to 10 atoms): 22 to 45 s each on 16 vCPUs (AMD EPYC)."]}